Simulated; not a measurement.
{"formula": "Sn2SeS", "space_group": "P2_1/m", "property": "infrared spectrum", "method": {"name": "r²SCAN+rVV10, from the harmonic vibrations at Γ and the Born charges, with the response to a field in r²SCAN", "program": "dft", "known_error": "In our tests of r²SCAN on 200 measured infrared and Raman lines of 41 crystals, half of the frequencies were within 1.6% and nine in ten within 7%, soft ones worst, but no intensity was compared with a measurement."}, "notes": ["By symmetry, the optical modes are 8Ag + 4Bg, seen in Raman spectra alone; and 3Au + 6Bu, seen in infrared spectra alone.", "Only a few kinds of bond are examined in naming a mode's motion, so it may also stretch others.", "The lines are at their harmonic, transverse frequencies. Stability away from Γ wasn't calculated. Intensities are areas, averaged over directions and for a mole of the formula as it's written. A relative one has the largest as 100, and is null where symmetry forbids the line. Brackets give the direction of the field that is absorbed. Only the main shares of the kinetic energy are given.", "The values leave out spin–orbit coupling."], "caution": "Some of these results are doubtful; see the notes after them.", "values": {"infrared_active_lines": 9, "strongest_line_cm-1": 127, "its_intensity_km_per_mol": 457, "total_intensity_km_per_mol": 2271, "highest_polar_longitudinal_frequency_cm-1": 270, "lines": [{"frequency_cm-1": 38, "symmetry": "Ag", "relative_intensity": null, "raman_active": true, "kinetic_energy": "Sn 75%, Se 20%"}, {"frequency_cm-1": 41, "symmetry": "Bg", "relative_intensity": null, "raman_active": true, "kinetic_energy": "Sn 69%, Se 27%"}, {"frequency_cm-1": 56, "symmetry": "Ag", "relative_intensity": null, "raman_active": true, "kinetic_energy": "Sn 72%, Se 21%"}, {"frequency_cm-1": 56, "symmetry": "Au (∥ b)", "relative_intensity": 0, "raman_active": false, "kinetic_energy": "Sn 87%"}, {"frequency_cm-1": 67, "symmetry": "Bg", "relative_intensity": null, "raman_active": true, "kinetic_energy": "Sn 92%"}, {"frequency_cm-1": 68, "symmetry": "Bu (⊥ b)", "relative_intensity": 1, "raman_active": false, "kinetic_energy": "Sn 81%"}, {"frequency_cm-1": 77, "symmetry": "Ag", "relative_intensity": null, "raman_active": true, "kinetic_energy": "Sn 74%, Se 22%"}, {"frequency_cm-1": 87, "symmetry": "Bu (⊥ b)", "relative_intensity": 13, "raman_active": false, "kinetic_energy": "Sn 73%, Se 21%"}, {"frequency_cm-1": 90, "symmetry": "Ag", "relative_intensity": null, "raman_active": true, "kinetic_energy": "Sn 83%"}, {"frequency_cm-1": 127, "symmetry": "Au (∥ b)", "relative_intensity": 100, "raman_active": false, "kinetic_energy": "Se 64%, Sn 34%", "motion": "stretches Sn–Se"}, {"frequency_cm-1": 135, "symmetry": "Bg", "relative_intensity": null, "raman_active": true, "kinetic_energy": "Se 67%, Sn 31%", "motion": "stretches Sn–Se"}, {"frequency_cm-1": 142, "symmetry": "Bu (⊥ b)", "relative_intensity": 75, "raman_active": false, "kinetic_energy": "Se 55%, Sn 43%", "motion": "stretches Sn–Se"}, {"frequency_cm-1": 150, "symmetry": "Bu (⊥ b)", "relative_intensity": 67, "raman_active": false, "kinetic_energy": "Se 61%, Sn 39%", "motion": "stretches Sn–Se"}, {"frequency_cm-1": 154, "symmetry": "Ag", "relative_intensity": null, "raman_active": true, "kinetic_energy": "Se 55%, Sn 45%", "motion": "stretches Sn–Se"}, {"frequency_cm-1": 165, "symmetry": "Ag", "relative_intensity": null, "raman_active": true, "kinetic_energy": "Se 71%, Sn 20%", "motion": "stretches Sn–Se"}, {"frequency_cm-1": 185, "symmetry": "Au (∥ b)", "relative_intensity": 89, "raman_active": false, "kinetic_energy": "S 85%", "motion": "stretches Sn–S"}, {"frequency_cm-1": 198, "symmetry": "Bg", "relative_intensity": null, "raman_active": true, "kinetic_energy": "S 89%", "motion": "stretches Sn–S"}, {"frequency_cm-1": 202, "symmetry": "Bu (⊥ b)", "relative_intensity": 52, "raman_active": false, "kinetic_energy": "S 81%", "motion": "stretches Sn–S"}, {"frequency_cm-1": 224, "symmetry": "Ag", "relative_intensity": null, "raman_active": true, "kinetic_energy": "S 82%, Sn 15%", "motion": "stretches Sn–S"}, {"frequency_cm-1": 226, "symmetry": "Bu (⊥ b)", "relative_intensity": 99, "raman_active": false, "kinetic_energy": "S 85%", "motion": "stretches Sn–S"}, {"frequency_cm-1": 268, "symmetry": "Ag", "relative_intensity": null, "raman_active": true, "kinetic_energy": "S 81%, Sn 16%", "motion": "stretches Sn–S"}]}, "structure": {"cell": {"a": 4.536, "b": 4.039, "c": 11.308, "beta": 90.18}, "sites": [["Sn", "2e", 0.1095, 0.25, 0.3748], ["Sn", "2e", 0.3598, 0.25, 0.8895], ["Se", "2e", 0.4822, 0.25, 0.6506], ["S", "2e", 0.011, 0.25, 0.1445]], "relaxed_in": "r²SCAN+rVV10", "starting_structure": "a calculated one from the Open Quantum Materials Database"}, "ground_state": {"method": "r²SCAN+rVV10", "program": "dft", "energy_above_hull_meV_per_atom": 4, "magnetic_order": "none"}, "notes_on_the_results": {"notes": ["The second strongest line, at 226 cm⁻¹, is 99% as strong as the strongest, so a small error could make them change places.", "The Born charges, as means over directions and each element's atoms, are 3.52 for Sn, −3.51 for Se and −3.52 for S. A line's dipole needn't follow from the mean Born charges, since their principal values run from 2.58 to 3.93 for Sn, from −4.22 to −2.65 for Se and from −4.08 to −2.58 for S.", "The remaining notes are on the crystal's structure and ground state.", "At its size, the gap in r²SCAN+rVV10 is typically 20 to 40% too narrow, by our tests, and can be under half the real one."]}, "run_times": {"this_property": ["r²SCAN+rVV10 finite-difference Γ-point phonons with their ground state (8 atoms, 100 k-points): 47 s on 16 vCPUs (AMD EPYC).", "r²SCAN DFPT permittivity and Born charges with their ground state (8 atoms, 100 k-points, 440-point k-mesh for the density and further k-points of its own for the field's response): 2.5 min on 16 vCPUs (AMD EPYC).", "Together these used 52 vCPU-minutes."]}}